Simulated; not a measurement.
{"formula": "CrMnAl24", "space_group": "C2/m", "property": "relaxed structure and formation energy", "method": {"name": "r²SCAN", "program": "dft", "known_error": "On magnetic metals in our tests, it missed measured formation enthalpies by 0.08 eV per atom and volumes by 2% on average. Its competing phases and elements may have used any of our builds. Put on one zero, their energies agreed within 0.13 meV per atom in nine of ten, but about one magnetic run in fifty ended in another state."}, "notes": ["A learned potential took the relaxation's first steps, and DFT finished it. No distortion of lower symmetry was looked for, except any that an order of spins or orbitals brings, so the crystal may be unstable against one.", "The hull is built from a list of measured and predicted phases of these elements, in the same method. Most of those were relaxed by a learned potential and then loosely by DFT, which in a few left the potential's cell as it was.", "In our tests the cohesive energies of 22 transition metals missed by 0.4 eV per atom on average, and a compound carries its elements' errors in proportion.", "The states at the Fermi level are averaged over about 0.1 eV.", "A label such as Al1 counts that element's sites, in the structure's order.", "The formation energy is relative to antiferromagnetic bcc Cr, antiferromagnetic δ-Mn (lower in r²SCAN than its usual form) and fcc Al.", "Our list of phases has no other structure of this formula, so none was compared.", "The relaxed crystal is itself among the listed phases, one from the Materials Project.", "r²SCAN puts the magnetic metals Cr, Fe and Co too low in energy beside many of their compounds, so one that has been made can seem unstable, most of all where that element is among its competing phases. In our tests, the formation energies of CoSb, Co₂P, Zr₂Co, HfCo₂, FeGe, FeSi and Cr₃Si lay about 0.1 to 0.2 eV per atom above measured ones, but those of Pt's alloys with Cr or Fe (CrPt₃, FePt, FePt₃ and Fe₃Pt) lay about as far below.", "r²SCAN can give a metal moments that are too large, or that the real one lacks, and can choose the wrong order."], "structure": {"cell": {"a": 10.559, "b": 7.459, "c": 10.549, "beta": 89.97}, "sites": [["Cr", "2a", 0, 0, 0], ["Mn", "2d", 0, 0.5, 0.5], ["Al", "4i", 0.058, 0, 0.245], ["Al", "4i", 0.2444, 0, 0.0585], ["Al", "4i", 0.2545, 0, 0.4412], ["Al", "4i", 0.4408, 0, 0.2549], ["Al", "8j", 0.093, 0.196, 0.5931], ["Al", "8j", 0.0933, 0.3036, 0.0932], ["Al", "8j", 0.1516, 0.1866, 0.8484], ["Al", "8j", 0.1522, 0.3138, 0.3477]], "relaxed_in": "r²SCAN", "before_relaxation": {"source": "a calculated one from the Materials Project", "space_group": "C2/m", "cell": {"a": 10.512, "b": 7.417, "c": 10.511, "beta": 90.17}, "sites": [["Cr", "2a", 0, 0, 0], ["Mn", "2d", 0, 0.5, 0.5], ["Al", "4i", 0.0592, 0, 0.2456], ["Al", "4i", 0.2445, 0, 0.0597], ["Al", "4i", 0.255, 0, 0.4405], ["Al", "4i", 0.4399, 0, 0.2561], ["Al", "8j", 0.0924, 0.1959, 0.5924], ["Al", "8j", 0.0928, 0.3049, 0.0931], ["Al", "8j", 0.1519, 0.1855, 0.8475], ["Al", "8j", 0.1519, 0.3153, 0.3481]]}}, "values": {"formation_energy_eV_per_atom": -0.055, "energy_above_hull_meV_per_atom": 11, "cohesive_energy_eV_per_atom": 3.63, "band_gap_eV": 0.0, "states_at_fermi_level_per_eV_per_atom": 0.25, "unenhanced_sommerfeld_coefficient_mJ_per_K2_per_mol_of_atoms": 0.58, "density_g_per_cm3": 3.02, "volume_Å3_per_atom": 15.98, "magnetic_order": "antiferromagnetic", "kind_of_order_is_decided_in_this_method": true, "net_moment_μB_per_formula_unit": 0.0, "dimensions_of_bonding": 3, "is_polar": false, "nearest_neighbours_Å": {"Cr–Al": 2.65, "Mn–Al": 2.66}, "neighbours": {"Cr": "12 Al (2 at 2.65 and 10 at 2.66 Å) [icosahedron]", "Mn": "12 Al (10 at 2.66 and 2 at 2.67 Å) [icosahedron]", "Al1, Al2, Al6 and Al7": "1 Cr at 2.65 to 2.66 Å and 10 Al at 2.76 to 2.93 Å", "Al3, Al4, Al5 and Al8": "1 Mn at 2.66 to 2.67 Å and 10 Al at 2.76 to 2.93 Å"}, "lowest_mixture_of_other_formulas": [{"formula": "Al", "share_of_atoms": 0.679}, {"formula": "Mn3Al10", "space_group": "P6_3/mmc", "share_of_atoms": 0.167, "formation_energy_eV_per_atom": -0.214, "structure_is_from": "the Materials Project"}, {"formula": "CrAl3", "space_group": "I4/mmm", "share_of_atoms": 0.154, "formation_energy_eV_per_atom": -0.201, "structure_is_from": "the Materials Project"}], "energy_above_that_mixture_meV_per_atom": 11}, "run_times": {"relaxation_and_ground_state": ["The learned potential PET-OMat, first guess at the structure, which DFT may not use (26 atoms): 12 s on 4 vCPUs (AMD EPYC).", "r²SCAN single point, 4 runs (spin-polarised): from 36 s (26 atoms, 30 k-points) to 4.3 min (52 atoms, 64 k-points, light settings) on 16 vCPUs (AMD EPYC), summing to 8.4 min.", "r²SCAN relaxation, 6 runs (spin-polarised): from 30 s (26 atoms, 96 k-points, 5 steps) to 83 s (52 atoms, 120 k-points, 4 steps) on 16 vCPUs, summing to 6.3 min.", "r²SCAN single point, 17 runs: from 7 s (26 atoms, 108 k-points, light settings) to 78 s (52 atoms, 120 k-points, spin-polarised) on 16 vCPUs (AMD EPYC), summing to 8.6 min.", "r²SCAN relaxation (26 atoms, 96 k-points, spin-polarised, 8 steps): 4.6 min on 16 vCPUs (AMD EPYC).", "r²SCAN single point with band energies (52 atoms, 120 k-points, bands at 126 k-points, spin-polarised): 2.7 min on 16 vCPUs (AMD EPYC).", "Together these used 8.2 vCPU-hours."]}}